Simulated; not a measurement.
{"property": "adsorption energy", "adsorbate": "Ta(NMe2)5", "adsorbate_name": "pentakis(dimethylamido)tantalum", "adsorbate_formula": "C10H30N5Ta", "surface": "bare monoclinic HfO₂(-111)", "series": ["Adsorption of compounds of Ta on bare monoclinic HfO₂(-111), changing the ligands", "Adsorption of Ta(NMe2)5 on bare oxides, changing the oxide", "Adsorption of Ta(NMe2)5 on monoclinic HfO₂(-111), changing how the surface is ended"], "definition": "The energy of the slab with one adsorbate, less those of the relaxed clean slab and the free adsorbate, so that a negative one means binding. It has no zero-point, thermal or spin–orbit term.", "method": "Plane-wave PAW DFT, with a dipole correction and Gaussian smearing of 0.01 eV, extrapolated to none. r²SCAN+rVV10 relaxed the slabs at a cutoff of 570 eV with the Γ point. rev-vdW-DF2, RPBE-D3, HSE06-D3 and ωB97M-V are self-consistent single points on those structures, at 510 eV (570 for ωB97M-V). D3 is the dftd3 library's, with zero damping for RPBE and Becke–Johnson damping for HSE06. The free adsorbate is in a box, at Γ, relaxed from a conformer that the learned potential OrbMol chose. The DFT code's cutoffs are the middle of a smooth edge, and its single points have its search for lower electronic states. The slab's runs have no spin, and that with the adsorbate was tested for a magnetic state.", "slab": "The slab was cut from the bulk crystal, with 3 trilayers, of which the lowest is held. Its back is bare and relaxed. Its cell has 72 O and 36 Hf, and one adsorbate on one side, which is 0.76 per nm².", "search": "The learned potential PET-MAD with D3 and another learned potential proposed poses from 240 starts and 48 further moves. DFT took a few steps in 9 trials, and went on to relax 3. The search was for the whole molecule, and didn't look for its reactions, whose products may lie much lower. Starts were put in contact, so a barrier may lie between the gas and a structure here.", "known_errors": "Against 25 measured energies of small molecules on bare MgO, TiO₂ and ZnO, r²SCAN+rVV10 passed our check. It missed them by 0.12 eV on average (20% of their mean), always binding too strongly, and changes between like cases by 0.08 eV (23%). The other methods' errors in the energies were 9% in rev-vdW-DF2, 17% in RPBE-D3, 24% in HSE06-D3 and 19% in ωB97M-V. None of those adsorbates had Ta, so this case counts as unchecked. In 76 adsorptions of molecules on silicon and, less often, its oxide and nitride, mostly weak ones, the mean differences from our values corrected to CCSD(T) were 8% (0.05 eV) for r²SCAN+rVV10, 10% for rev-vdW-DF2, 12% for ωB97M-V, 15% for RPBE-D3 and 17% for HSE06-D3. In 70 random cases, two searches that were at least as thorough as this one differed by over 0.05 eV in five (by up to 1.2 eV, or about 50%), and in a sixth only one of them found a minimum with the molecule whole. So a lower structure is missed in a few per cent or more. In 25 cases, 1.3 to 2 times the area moved the energy by 0.02 eV on average (1%), and 0.19 at most. In 27 cases on nine crystalline faces, a slab half as thick again moved it by 0.01 eV on average (1%) and 0.08 at most, but on rutile TiO₂(110) the thickness moved it by up to 0.3 eV (12%).", "doubts": ["Some of these results are doubtful; see the notes after them."], "adsorption_energy_eV": {"r²SCAN+rVV10": -2.6, "rev-vdW-DF2": -1.94, "RPBE-D3": -1.98, "HSE06-D3": -2.8, "ωB97M-V": -2.93}, "agreement": "The 5 functionals agree on the sign. They span 0.99 eV, or 38% of r²SCAN+rVV10's value.", "in_r²SCAN+rVV10": {"geometry": {"about": "A bond here is a distance within 0.4 Å of the sum of two covalent radii, or 0.3 Å with H.", "binding": "Its Ta is bonded to 1 O of the surface; 2 of its N are each bonded to 1 Hf of the surface.", "bonds_to_the_surface": {"adsorbate Ta (which had bonds to 5 N) to surface O (which had bonds to 2 Hf)": {"ang": [1.99], "bond_index_ICOBI": [0.76]}, "adsorbate N (which had bonds to 2 C and 1 Ta) to surface Hf (which had bonds to 6 O)": {"ang": [2.31, 2.32], "bond_index_ICOBI": [0.48, 0.48]}}, "height_of_its_lowest_N_over_the_outermost_O_ang": 1.27, "its_most_changed_bonds_free_and_adsorbed_ang": {"Ta–N": [[2.027, 2.464], [2.042, 2.433], [1.985, 2.032], [2.042, 2.018]], "C–N": [[1.444, 1.486], [1.445, 1.484], [1.448, 1.48], [1.453, 1.473]], "C–H": [[1.091, 1.081], [1.091, 1.083], [1.101, 1.094], [1.089, 1.082]]}, "largest_move_in_the_slab_but_for_H_ang": {"O": 0.25}, "shortest_distance_to_its_periodic_images_ang": 4.1}, "parts_of_the_energy_eV": {"straining_the_slab": 1.58, "straining_the_adsorbate": 3.98, "between_its_periodic_images_without_the_slab": -0.03, "joining_the_two_in_those_shapes": -8.13}, "rVV10's_term_within_the_whole_eV": -1.28, "bader_charges_e": {"net_on_the_adsorbate's_atoms": 0.01, "at_its_closest_bonds_before_and_after": {"adsorbate Ta (which had bonds to 5 N)": [2.64, 2.75], "surface O (which had bonds to 2 Hf)": [-1.25, -1.32], "adsorbate N (which had bonds to 2 C and 1 Ta)": [-1.21, -1.24], "surface Hf (which had bonds to 6 O)": [2.69, 2.72]}}, "dipole_of_the_free_adsorbate_debye": 0.68, "shift_of_the_vacuum_level_on_adsorption_eV": -1.02, "other_relaxed_structures": [{"binding": "Its Ta is bonded to 1 O of the surface; 1 of its N is bonded to 1 Hf of the surface; 1 of its H is bonded to 1 Hf of the surface; 1 of its C is bonded to 1 Hf of the surface.", "closest_bonds": ["adsorbate Ta (which had bonds to 5 N) to surface O (which had bonds to 2 Hf), 2.09 Å", "adsorbate N (which had bonds to 2 C and 1 Ta) to surface Hf (which had bonds to 6 O), 2.32 Å"], "energy_from_the_same_zero_eV": -2.3}], "structure": {"about": "In Å, from the slab's nearest atom, with z along the outward normal.", "cell_ang": [[11.87, 0.0, 0.0], [-4.945, 11.033, 0.0], [0.0, 0.0, 33.0]], "adsorbate": ["Ta -0.42 -0.53 1.87", "C 0.73 1.53 3.92", "N 0.71 0.96 2.59", "C 1.76 1.60 1.80", "H 0.55 2.61 3.88", "H -0.02 1.07 4.56", "H 1.72 1.40 4.39", "H 1.80 1.17 0.81", "H 2.74 1.47 2.28", "H 1.59 2.68 1.73", "C -3.56 1.12 1.45", "N -2.09 1.15 1.32", "C -1.69 2.44 1.93", "H -3.91 0.99 2.48", "H -4.00 0.28 0.89", "H -4.01 2.05 1.08", "H -0.69 2.72 1.61", "H -1.69 2.40 3.02", "H -2.38 3.23 1.63", "C 1.56 -2.89 1.42", "N 1.14 -1.76 2.21", "C 2.18 -1.51 3.20", "H 0.88 -3.01 0.58", "H 1.60 -3.83 1.98", "H 2.58 -2.71 1.05", "H 2.44 -2.43 3.73", "H 1.86 -0.78 3.93", "H 3.10 -1.15 2.71", "C -2.34 -0.03 4.33", "N -1.27 -0.77 3.70", "C -0.82 -1.78 4.66", "H -2.58 0.87 3.79", "H -2.07 0.26 5.36", "H -3.26 -0.64 4.41", "H -1.65 -2.43 4.96", "H -0.03 -2.40 4.25", "H -0.45 -1.30 5.58", "C -1.33 -3.81 1.81", "N -1.69 -2.52 1.18", "C -3.04 -2.25 1.74", "H -0.49 -4.30 1.33", "H -1.10 -3.68 2.88", "H -2.17 -4.51 1.74", "H -3.81 -2.89 1.29", "H -3.05 -2.43 2.82", "H -3.33 -1.22 1.59"], "nearest_atoms_of_the_slab": ["O 0.00 0.00 0.00", "Hf -1.61 1.15 -0.94", "Hf -2.09 -2.80 -1.09", "O -2.65 3.04 -0.70", "O -0.09 -2.28 -1.43", "O -2.69 -0.75 -0.79", "O -0.84 -4.60 -1.06", "Hf 1.04 -4.08 -1.62", "O -3.31 -4.45 -0.57", "O 2.94 -4.51 -0.76", "O 2.95 -0.70 -0.59", "Hf 4.14 -2.60 -1.04", "O -0.18 2.72 -0.97", "Hf -4.58 -0.38 -1.59", "O -5.58 3.87 -0.15", "O 3.57 2.88 -0.68", "O -6.24 -3.50 -0.13", "O 2.12 1.28 -2.07", "Hf -4.52 3.09 -1.62", "O -5.71 1.41 -1.36", "Hf 1.14 -0.67 -1.67", "Hf 1.70 3.27 -1.57", "Hf 4.16 0.84 -1.30", "O 2.28 -2.48 -2.29", "Hf -2.15 -6.26 -1.05", "O -6.47 -0.90 -1.00", "O -3.35 1.21 -2.27", "O -4.15 -2.40 -2.01"]}}, "orbital_levels_from_the_vacuum_eV": {"about": "A thin slab's edges differ from a thick crystal's, and may be those of either face. An empty level within 1.2 eV of the vacuum is left out.", "r²SCAN+rVV10": {"clean_slab_over_the_whole_zone": {"highest_filled": -6.84, "lowest_empty": -2.36}, "free_adsorbate": {"highest_filled": -4.47}, "clean_slab_on_the_mesh": {"highest_filled": -6.86, "lowest_empty": -2.3}, "with_the_adsorbate_on_the_mesh": {"highest_filled": -4.93, "lowest_empty": -1.84, "shares_of_those_on_the_adsorbate": [0.95, 0.93]}}, "HSE06": {"clean_slab_over_the_whole_zone": {"highest_filled": -7.52, "lowest_empty": -1.91}, "free_adsorbate": {"highest_filled": -5.08}, "with_the_adsorbate_on_the_mesh": {"highest_filled": -5.5, "lowest_empty": -1.48, "shares_of_those_on_the_adsorbate": [0.96, 0.93]}}}, "notes_on_the_results": {"doubts": ["It counts as whole, but has 2 Ta–N bonds stretched by over 18%, and so has gone part of the way to a reaction."]}, "runs_below": "They are those on the slab with its adsorbate, and any that ran out of memory. The references' had like inputs, and are left out with their warnings. The first steps were stopped after six on purpose, which the DFT code can call a failure.", "run_times": ["run in the DFT code that needed more memory, 3 runs: 96 to 425 s each on 8 vCPUs (AMD EPYC).", "relaxations with a learned potential, and not DFT (154 atoms): 55 s on one shared H100.", "search for poses with the learned potential PET-MAD-S 1.6.0 and D3 (154 atoms): 3,344 s on 16 vCPUs (AMD EPYC).", "r²SCAN+rVV10 first steps from several poses in the DFT code, 3 runs (154 atoms): 189 to 949 s each on 8 vCPUs (AMD EPYC).", "r²SCAN+rVV10 relaxation, 3 runs (154 atoms): 668 to 813 s each on 8 vCPUs (AMD EPYC, Intel Xeon).", "r²SCAN+rVV10 single point, 2 runs (154 atoms): 255 to 540 s each on 16 vCPUs (AMD EPYC, Intel Xeon).", "rev-vdW-DF2 and RPBE single points (154 atoms): 90 s on 8 vCPUs (AMD EPYC).", "HSE06 single point (154 atoms): 19 s on one H200.", "ωB97M-V single point (154 atoms): 48 s on one H200."]}